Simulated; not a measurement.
{"formula": "BaPt2ZnAl", "space_group": "I-4m2", "property": "relaxed structure and formation energy", "method": {"name": "r²SCAN", "program": "our DFT code", "known_error": "On alloys and other crystals with few anions or none in our tests, it missed measured formation enthalpies by 0.05 eV per atom and volumes by 1.5% on average. Its competing phases and elements may have used any of our builds. Put on one zero, their energies agreed within 0.13 meV per atom in nine of ten, but about one magnetic run in fifty ended in another state."}, "notes": ["A learned potential took the relaxation's first steps, and DFT finished it. No distortion of lower symmetry was looked for, except any that an order of spins or orbitals brings, so the crystal may be unstable against one.", "The values with spin–orbit coupling rest on a further run, with no atom moved. All the others leave it out. In our tests on six compounds, our DFT code and VASP differed by 0.01 eV per atom on average in the coupling's effect on the formation energy.", "The hull is built from a list of measured and predicted phases of these elements, in the same method. Most of those were relaxed by a learned potential and then loosely by DFT, which in a few left the potential's cell as it was.", "In our tests the cohesive energies of 22 transition metals missed by 0.4 eV per atom on average, and a compound carries its elements' errors in proportion.", "The states at the Fermi level are averaged over about 0.1 eV.", "The formation energy is relative to bcc Ba, fcc Pt, hcp Zn and fcc Al.", "Our list of phases has no other structure of this formula, so none was compared."], "values": {"formation_energy_eV_per_atom": -0.841, "energy_above_hull_meV_per_atom": 46, "cohesive_energy_eV_per_atom": 4.53, "band_gap_eV": 0.0, "states_at_fermi_level_per_eV_per_atom": 0.42, "unenhanced_sommerfeld_coefficient_mJ_per_K2_per_mol_of_atoms": 0.99, "density_g_per_cm3": 9.8, "volume_Å3_per_atom": 21.0, "magnetic_order": "none", "formation_energy_with_spin_orbit_eV_per_atom": -0.807, "band_gap_with_spin_orbit_eV": 0.0, "states_at_fermi_level_with_spin_orbit_per_eV_per_atom": 0.41, "dimensions_of_bonding": 3, "is_polar": false, "nearest_neighbours_Å": {"Pt–Al": 2.56, "Pt–Zn": 2.56, "Ba–Pt": 3.37}, "neighbours": {"Ba": "8 Pt at 3.37 Å, 4 Zn at 3.57 Å and 4 Al at 3.57 Å", "Pt": "2 Zn at 2.56 Å, 2 Al at 2.56 Å, 1 Pt at 2.92 Å and 4 Ba at 3.37 Å", "Zn": "4 Pt at 2.56 Å, 4 Al at 3.04 Å and 4 Ba at 3.57 Å [distorted cuboctahedron]", "Al": "4 Pt at 2.56 Å, 4 Zn at 3.04 Å and 4 Ba at 3.57 Å [distorted cuboctahedron]"}, "lowest_mixture_of_other_formulas": [{"formula": "BaPtZn", "space_group": "P6_3/mmc", "share_of_atoms": 0.6, "formation_energy_eV_per_atom": -0.738, "structure_is_from": "OQMD"}, {"formula": "PtAl", "space_group": "P2_13", "share_of_atoms": 0.4, "formation_energy_eV_per_atom": -1.11, "structure_is_from": "the Materials Project"}], "energy_above_that_mixture_meV_per_atom": 46}, "structure": {"cell": {"a": 4.293, "c": 11.397}, "sites": [["Ba", "2a", 0, 0, 0], ["Pt", "4e", 0, 0, 0.3721], ["Zn", "2c", 0, 0.5, 0.25], ["Al", "2d", 0, 0.5, 0.75]], "relaxed_in": "r²SCAN", "before_relaxation": {"source": "a calculated one from the Open Quantum Materials Database", "space_group": "I-4m2", "cell": {"a": 4.368, "c": 11.287}, "sites": [["Ba", "2a", 0, 0, 0], ["Pt", "4e", 0, 0, 0.3729], ["Zn", "2c", 0, 0.5, 0.25], ["Al", "2d", 0, 0.5, 0.75]]}}, "notes_on_the_results": {"notes": ["No lower state came from starting with parallel spins."]}, "run_times": {"relaxation_and_ground_state": ["The learned potential PET-MAD, first guess at the structure, which DFT may not use (5 atoms): 10 s on 4 vCPUs (Intel Xeon).", "Our DFT code, r²SCAN single point, 5 runs (5 atoms): from 7 s (288 k-points, light settings) to 14 s (864 k-points) on 4 vCPUs (AMD EPYC), summing to 55 s.", "Our DFT code, r²SCAN relaxation (5 atoms, 400 k-points, 5 steps): 15 s on 4 vCPUs (AMD EPYC).", "Our DFT code, r²SCAN single point with band energies (5 atoms, 512 k-points, bands at 184 k-points): 28 s on 4 vCPUs (AMD EPYC).", "Our DFT code, r²SCAN single point with density of states (5 atoms, 243 k-points, 1,944-point k-mesh for the density of states): 22 s on 4 vCPUs (AMD EPYC).", "Our DFT code, r²SCAN+SOC single point with density of states (5 atoms, 243 k-points, 1,944-point k-mesh for the density of states): 22 s on 16 vCPUs (AMD EPYC).", "Together these used 15 vCPU-minutes."]}}